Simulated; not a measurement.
{"formula": "KAl(CO3)(OH)2", "space_group": "Cmcm", "property": "band gap under pressure", "method": {"name": "r²SCAN, from cells of slightly less and more volume with the shape and atoms relaxed, at 0 K", "program": "dft", "known_error": "In our tests of r²SCAN on nine mostly stiff crystals without moments, the gap's dE/d ln V was on average 1.0 eV from the measured one and its dE/dP 7 meV per GPa, though a soft crystal's error per GPa can be many times that."}, "notes": ["The remaining notes are on the crystal's structure and ground state.", "The gap in r²SCAN is typically 20 to 30% too narrow, by our tests."], "values": {"gap_slope_with_pressure_meV_per_GPa": 167, "gap_slope_with_log_volume_eV": -6.91, "least_direct_gap_slope_with_log_volume_eV": -6.91, "hydrostatic_bulk_modulus_GPa": 41.3}, "structure": {"cell": {"a": 6.272, "b": 11.956, "c": 5.641}, "sites": [["K", "4c", 0, 0.3419, 0.25], ["Al", "4a", 0, 0, 0], ["H", "8g", 0.2127, 0.5803, 0.25], ["C", "4c", 0, 0.788, 0.25], ["O", "4c", 0, 0.6819, 0.25], ["O", "8f", 0, 0.1584, 0.5505], ["O", "8g", 0.1998, 0.0131, 0.25]], "relaxed_in": "r²SCAN", "starting_structure": "a calculated one from the Materials Project"}, "ground_state": {"method": "r²SCAN", "program": "dft", "energy_above_hull_meV_per_atom": 0, "band_gap_eV": 5.99, "magnetic_order": "none"}, "notes_on_the_results": {"notes": ["With 2% less and more volume (steps of 0.02 in ln V), and the shape and atoms relaxed, the pressure changes by +0.88 and −0.77 GPa, which is a bulk modulus of 41.3 GPa. Each 1% of volume changes a by 0.86%, b by −0.03% and c by 0.17%.", "The r²SCAN gap changes by +140 meV when squeezed and by −136 meV when stretched, so dE/d ln V is −6.91 eV and dE/dP is 167.1 meV per GPa.", "The gap stays direct, so the least direct gap has nearly the same slope."]}, "run_times": {"this_property": ["r²SCAN relaxation in a fixed cell, 6 runs (20 atoms, 200 k-points): from 7 s (1 step) to 26 s (7 steps) on 16 vCPUs (AMD EPYC), summing to 91 s.", "r²SCAN single point with band energies, 3 runs (20 atoms, 48 k-points, bands at 35 k-points): 15 to 19 s each on 4 vCPUs (AMD EPYC), summing to 50 s.", "Together these used 28 vCPU-minutes."]}}